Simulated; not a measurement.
{"reaction": "AsH2Me → AsH2 + Me", "what": "Loss of Me from methylarsine as a radical, in the gas", "ligands": {"Me": "methyl"}, "about": "Each species is calculated as one uncharged molecule in vacuum, in its lowest form found, whatever its form in a real solid, liquid or vapour. Molecules are chosen to fill series, and some have never been made.", "series": ["Loss of Me from MH2Me as a radical, in the gas", "Loss of X from AsH2X as a radical, in the gas", "Loss of Me from AsMeZ2 as a radical, in the gas"], "method": {"program": "The DFT code, in Gaussian basis sets, with all electrons and scalar relativity (X2C).", "structures": "Shapes, conformers and spins were searched with the learned potential OrbMol-v2. The lowest few of each spin were then relaxed in PBE0-D3(BJ), which also gave the harmonic vibrations. That used x2c-TZVPPall on C and H, and the energies' basis on other atoms.", "energies": "Single points on those structures, each with a search for lower electronic states, in x2c-TZVPPall (quadruple zeta from K on) with added diffuse functions, and with no counterpoise correction. Open shells are unrestricted, and so is a singlet where that lowers it. Each species has the spin that is lowest in ωB97M-V, which is the main method. ωB97M(2) is a double hybrid.", "CCSD(T)": "On restricted Hartree–Fock orbitals, in x2c-TZVPPall, plus MP2's change on going to x2c-QZVPPall with added diffuse functions. Hf to Hg instead have cc-pwCVTZ-PP and cc-pwCVQZ-PP, with core potentials. The valence is correlated, with any shells just under it, and the rest is frozen. It isn't extrapolated to a complete basis.", "thermal_terms": "An ideal gas at 1 bar, of rigid rotors with PBE0-D3(BJ)'s unscaled harmonic vibrations. The entropy of modes under about 100 cm⁻¹ is damped by Grimme's formula. Only one conformer counts, so entropies and free energies of floppy molecules are rough. All the methods share these terms, and the spin–orbit shift.", "charges_and_bond_orders": "Intrinsic charges and spin populations come from the DFT code's own form of intrinsic atomic orbitals, and bond orders are Wiberg–Mayer indices in similar orbitals.", "spin_orbit_coupling": "Only degenerate radicals' first-order lowering is counted, from their PBE0 orbitals, or for a free atom from the DFT code's built-in PBE atom."}, "check_against_measurements": "On 36 measured main-group bond enthalpies (nearly all to H, halogens or alkyls, and none of them to Ga or In), ωB97M-V is off by a mean of 10 kJ/mol (3.1%), and passes the marks that were set beforehand. Its changes between like molecules are 18% off, and 40 of the 40 clear ones have the right sign. The other methods' mean errors are PBE0-D3(BJ) 4.7% on 39, r²SCAN-D4 5.4% on 39, ωB97M(2) 3.3%, CCSD(T) 3.3% on 38. Cases that the two ωB97M functionals were probably fitted to don't count for those.", "check_of_the_search": "Of 139 random reactions that were searched again, with 2.5 times the effort and other random starts, 0 of 263 species and 2 of 32 saddles came out over 4 kJ/mol lower. The largest fall in a barrier was 41 kJ/mol (13%). The reaction enthalpies moved by a mean of 0.1 kJ/mol (0.04%). That leaves out 1 whose repeat hadn't ended.", "products_less_reactants": {"enthalpy_at_298_K_kJ_per_mol": {"ωB97M-V": 261.8, "PBE0-D3(BJ)": 260.4, "r²SCAN-D4": 243.1, "ωB97M(2)": 269.5, "CCSD(T)": 260.8}, "agreement": "The 5 values agree on its sign. They span 26 kJ/mol, or 10% of ωB97M-V's.", "its_parts_kJ_per_mol": {"ωB97M-V electronic energy": 281.2, "spin–orbit shift": 0.0, "PBE0-D3(BJ) zero-point energy": -27.0, "heating to 298 K": 7.6}, "PBE0-D3(BJ)_entropy_at_298_K_J_per_mol_K": 148, "ωB97M-V_Gibbs_energy_at_1_bar_kJ_per_mol": {"298 K": 218, "500 K": 187, "700 K": 157}, "D3(BJ)_dispersion's_part_of_PBE0's_value_kJ_per_mol": 5.0}, "the_broken_bond_in_PBE0-D3(BJ)": {"ligand": "Me", "distances_Å": {"As–C": 1.971}, "bond_order": 1.01, "relaxed_force_constant_N_per_m": 241, "ligand's_intrinsic_charge_e": -0.15, "ligand's_Bader_charge_e": -0.26, "electronic_energy_to_part_the_unrelaxed_fragments_kJ_per_mol": 310, "their_relaxation_afterwards_kJ_per_mol": {"the rest": 0, "the ligand": -30}}, "ceilings_on_the_rate": {"method": "A rough ceiling, as no path was searched: the equilibrium constant, times the rate at which the two products would rejoin if every collision of hard spheres 5 Å across did so, and at most kT/h. A barrier to rejoining, a change of spin or the need to line up makes the real rate lower, perhaps by powers of ten. It's the forward rate alone, in the high-pressure limit, so a small molecule at a reactor's pressure can be far slower, and a surface far faster. The rates aren't checked against measurements, and an error of 10 kJ/mol changes one 8-fold at 300 °C. The methods share their entropies, whose error can be tenfold too, and isn't in the spread.", "200 °C": {"log10_of_the_rate_per_s": {"ωB97M-V": -11.1, "PBE0-D3(BJ)": -10.9, "r²SCAN-D4": -9.0, "ωB97M(2)": -11.9, "CCSD(T)": -11.0}, "spread_across_methods_in_powers_of_ten": 2.9, "in_ωB97M-V": {"set_by": "the products' parting", "ΔH_kJ_per_mol": 263, "log10_of_the_prefactor_of_exp(−ΔH/RT)_per_s": 18.0}}, "300 °C": {"log10_of_the_rate_per_s": {"ωB97M-V": -6.0, "PBE0-D3(BJ)": -5.9, "r²SCAN-D4": -4.3, "ωB97M(2)": -6.7, "CCSD(T)": -6.0}, "spread_across_methods_in_powers_of_ten": 2.4, "in_ωB97M-V": {"set_by": "the products' parting", "ΔH_kJ_per_mol": 263, "log10_of_the_prefactor_of_exp(−ΔH/RT)_per_s": 17.9}}, "400 °C": {"log10_of_the_rate_per_s": {"ωB97M-V": -2.5, "PBE0-D3(BJ)": -2.4, "r²SCAN-D4": -1.1, "ωB97M(2)": -3.1, "CCSD(T)": -2.4}, "spread_across_methods_in_powers_of_ten": 2.1, "in_ωB97M-V": {"set_by": "the products' parting", "ΔH_kJ_per_mol": 263, "log10_of_the_prefactor_of_exp(−ΔH/RT)_per_s": 17.9}}}, "species": [{"species": "AsH2Me", "name": "methylarsine", "formula": "CH5As", "spin": "singlet", "starts_relaxed": {"by the learned potential": 24, "by DFT, until clearly higher": 3}, "in_PBE0-D3(BJ)": {"bonds_to_the_centre": [{"ligand": "H", "count": 2, "distances_Å": {"As–H": 1.521}, "bond_order": 0.98, "relaxed_force_constant_N_per_m": 279, "ligand's_intrinsic_charge_e": -0.03}, {"ligand": "Me", "count": 1, "distances_Å": {"As–C": 1.971}, "bond_order": 1.01, "relaxed_force_constant_N_per_m": 241, "ligand's_intrinsic_charge_e": -0.15}], "angles_degrees": {"C–As–H": [96], "H–As–H": [92]}, "centre's_charge_e": {"intrinsic": 0.21, "Bader": 0.83}, "dipole_moment_D": 0.9, "highest_filled_level_eV": -7.29, "orbital_gap_eV": 6.93, "zero_point_energy_kJ_per_mol": 137.3, "entropy_at_298_K_J_per_mol_K": 272, "strongest_harmonic_infrared_bands_[cm⁻¹,km/mol]": [[922, 34], [959, 16], [993, 15], [2179, 110], [2191, 126]], "atoms_Å": "As 0.000 0.000 0.000; H 1.420 0.467 0.280; H 0.234 0.040 -1.502; C 0.380 -1.923 0.208; H -0.473 -2.483 -0.172; H 1.280 -2.227 -0.319; H 0.488 -2.137 1.271"}}, {"species": "AsH2", "name": "arsenic dihydride", "formula": "H2As", "spin": "doublet", "⟨S²⟩_in_ωB97M-V": 0.753, "starts_relaxed": {"by the learned potential": 8, "by DFT, until clearly higher": 3}, "in_PBE0-D3(BJ)": {"bonds_to_the_centre": [{"ligand": "H", "count": 2, "distances_Å": {"As–H": 1.523}, "bond_order": 1.0, "relaxed_force_constant_N_per_m": 280, "ligand's_intrinsic_charge_e": -0.01}], "angles_degrees": {"H–As–H": [91]}, "centre's_charge_e": {"intrinsic": 0.02, "Bader": 0.55}, "centre's_intrinsic_spin_population": 1.05, "dipole_moment_D": 0.19, "highest_filled_level_eV": -6.86, "orbital_gap_eV": 3.76, "zero_point_energy_kJ_per_mol": 32.2, "entropy_at_298_K_J_per_mol_K": 225, "strongest_harmonic_infrared_bands_[cm⁻¹,km/mol]": [[1001, 18], [2181, 99], [2194, 110]], "atoms_Å": "As 0.000 0.000 0.000; H -0.343 -0.314 1.450; H 1.233 -0.890 0.081"}}, {"species": "Me", "name": "methyl radical", "formula": "CH3", "smiles": "[CH3]", "spin": "doublet", "⟨S²⟩_in_ωB97M-V": 0.753}], "run_times": ["search over shapes, conformers and spins, with the learned potential OrbMol-v2, 3 runs (3 to 7 atoms): 10 to 24 s each on 4 vCPUs (AMD EPYC).", "PBE0-D3(BJ) relaxations and vibrations, in the DFT code, 3 runs (3 to 7 atoms): 14 to 88 s each on 4 vCPUs (AMD EPYC, Intel Xeon).", "single points in four functionals, with PBE0's charges and bond orders, in the DFT code, 3 runs (3 to 7 atoms): 12 to 38 s each on 4 vCPUs (AMD EPYC).", "CCSD(T) in a triple-zeta basis, and MP2 in a quadruple-zeta one, in the DFT code (7 atoms): 16 s on 8 vCPUs (AMD EPYC).", "CCSD(T) in a triple-zeta basis, and MP2 in a quadruple-zeta one, in the DFT code, 2 runs (3 to 4 atoms): 4 to 5 s each on 4 vCPUs (AMD EPYC).", "PBE0-D3(BJ) single points of the two unrelaxed fragments, in the DFT code (3 atoms): 6 s on 4 vCPUs (AMD EPYC)."]}